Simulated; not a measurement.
{"formula": "CsRb2CaCl5", "space_group": "Immm", "property": "relaxed structure and formation energy", "method": {"name": "r²SCAN+rVV10", "program": "dft"}, "notes": ["A learned potential took the relaxation's first steps, and DFT finished it. No distortion of lower symmetry was looked for, except any that an order of spins or orbitals brings, so the crystal may be unstable against one.", "The hull is built from a list of measured and predicted phases of these elements, in the same method. Most of those were relaxed by a learned potential and then loosely by DFT, which in a few left the potential's cell as it was.", "A label such as Cl1 counts that element's sites, in the structure's order.", "The formation energy is relative to bcc Cs, bcc Rb, fcc Ca and Cl₂ molecules.", "Our list of phases has no other structure of this formula, so none was compared.", "The gap of a halide in r²SCAN+rVV10 is typically 25 to 35% too narrow, by our tests."], "structure": {"cell": {"a": 5.22, "b": 7.587, "c": 15.527}, "sites": [["Cs", "2a", 0, 0, 0], ["Rb", "4j", 0.5, 0, 0.2922], ["Ca", "2c", 0.5, 0.5, 0], ["Cl", "2d", 0.5, 0, 0.5], ["Cl", "8l", 0, 0.2464, 0.3728]], "relaxed_in": "r²SCAN+rVV10", "before_relaxation": {"source": "a calculated one from the Alexandria database", "space_group": "Immm", "cell": {"a": 5.333, "b": 7.815, "c": 15.78}, "sites": [["Cs", "2a", 0, 0, 0], ["Rb", "4j", 0.5, 0, 0.2909], ["Ca", "2c", 0.5, 0.5, 0], ["Cl", "2d", 0.5, 0, 0.5], ["Cl", "8l", 0, 0.2425, 0.3731]]}}, "values": {"formation_energy_eV_per_atom": -2.485, "energy_above_hull_meV_per_atom": 24, "cohesive_energy_eV_per_atom": 3.73, "band_gap_eV": 5.26, "gap_is_direct": true, "least_direct_gap_eV": 5.26, "density_g_per_cm3": 2.81, "volume_Å3_per_atom": 34.16, "magnetic_order": "none", "dimensions_of_bonding": 3, "is_polar": false, "nearest_neighbours_Å": {"Ca–Cl": 2.61, "Rb–Cl": 3.2, "Cs–Cl": 3.79}, "neighbours": {"Cs": "10 Cl (2 at 3.79 and 8 at 3.80 Å)", "Rb": "7 Cl (2 at 3.20, 1 at 3.23 and 4 at 3.45 Å)", "Ca": "6 Cl (2 at 2.61 and 4 at 2.72 Å) [CaCl₆ octahedron, angles 87 to 93°]", "Cl1": "2 Ca at 2.61 Å (180° apart), 2 Rb at 3.23 Å and 2 Cs at 3.79 Å", "Cl2": "1 Ca at 2.72 Å, 3 Rb (1 at 3.20 and 2 at 3.45 Å) and 2 Cs at 3.80 Å"}, "lowest_mixture_of_other_formulas": [{"formula": "CsCaCl3", "space_group": "Pm-3m", "share_of_atoms": 0.556, "formation_energy_eV_per_atom": -2.691, "structure_is_from": "the Materials Project"}, {"formula": "RbCl", "space_group": "Pm-3m", "share_of_atoms": 0.444, "formation_energy_eV_per_atom": -2.282, "structure_is_from": "the Materials Project"}], "energy_above_that_mixture_meV_per_atom": 24}, "notes_on_the_results": {"notes": ["Through its 6 Cl, Ca shares corners with 2 Ca (Ca–Cl–Ca 180°). That count leaves out Cs and Rb.", "The RbCl in the mixture lies 5 meV per atom below its usual form, which is in space group Fm-3m (COD 9009736).", "No moments survive from a start with parallel spins.", "The band gap is direct, at Γ. The valence bands are as high at the zone-boundary point k = (0, 0, 1), to within 0.01 eV. Here k is in the reciprocal axes of the conventional cell."], "on_the_method": {"known_error": "On compounds with a large volume per atom in our tests, it missed measured formation enthalpies by 0.06 eV per atom and volumes by 1.7% on average. Its competing phases and elements may have used any of our builds. Put on one zero, their energies agreed within 0.13 meV per atom in nine of ten, but about one magnetic run in fifty ended in another state."}}, "run_times": {"relaxation_and_ground_state": ["The learned potential PET-MAD, first guess at the structure, which DFT may not use (9 atoms): 13 s on 4 vCPUs (AMD EPYC).", "r²SCAN+rVV10 single point, 2 runs (9 atoms): 14 s (36 k-points, spin-polarised) and 17 s (135 k-points) on 4 vCPUs (Intel Xeon).", "r²SCAN+rVV10 relaxation (9 atoms, 36 k-points, 5 steps): 12 s on 4 vCPUs (Intel Xeon).", "r²SCAN+rVV10 single point with band energies, 2 runs (9 atoms, 36 k-points): 10 s (bands at 8 k-points) and 17 s (bands at 48 k-points) on 4 vCPUs (Intel Xeon).", "Together these used 5.5 vCPU-minutes."]}}